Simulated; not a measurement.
{"formula": "C26H34N2O4", "space_group": "P-1", "property": "electric field gradients and quadrupole couplings", "method": {"name": "r²SCAN+rVV10", "program": "dft", "known_error": "In our tests on 74 crystals, 83 quadrupole couplings of various elements lay typically 10% from the measured ones, and within 25% four times in five, though small ones can be far off."}, "notes": ["The gradients are for atoms at rest. Vzz is the tensor's principal value of largest size. A coupling is the size of eQVzz/h, for the isotope's tabulated quadrupole moment Q (Stone, IAEA, INDC(NDS)-0833, 2021). A site's number counts its element's sites in the structure's order.", "Our tests had no ²H, and no ¹⁴N in a molecule. Where water or a CH₃, NH₃ or NH₄ group turns, a measured coupling is an average, and can be far smaller.", "The remaining notes are on the crystal's structure and ground state.", "In a crystal of molecules, the gap in r²SCAN+rVV10 was typically 35 to 45% narrower than by G₀W₀ in our tests."], "caution": "Some of these results are doubtful; see the notes after them.", "structure": {"cell": {"a": 6.727, "b": 9.079, "c": 9.97, "alpha": 110.03, "beta": 106.65, "gamma": 93.18}, "sites": [["C", "2i", 0.0092, 0.2476, 0.3908], ["C", "2i", 0.0638, 0.4495, 0.1939], ["C", "2i", 0.1065, 0.996, 0.3966], ["C", "2i", 0.1223, 0.5071, 0.7769], ["C", "2i", 0.1621, 0.9036, 0.4989], ["C", "2i", 0.1668, 0.6798, 0.6333], ["C", "2i", 0.1977, 0.3637, 0.2533], ["C", "2i", 0.2036, 0.2935, 0.3641], ["C", "2i", 0.2185, 0.5642, 0.6954], ["C", "2i", 0.2886, 0.9535, 0.0722], ["C", "2i", 0.353, 0.826, 0.1346], ["C", "2i", 0.3901, 0.3497, 0.8177], ["C", "2i", 0.4516, 0.2351, 0.8957], ["H", "2i", 0.0066, 0.0833, 0.7126], ["H", "2i", 0.1077, 0.4953, 0.117], ["H", "2i", 0.1486, 0.9944, 0.0966], ["H", "2i", 0.2107, 0.7953, 0.4368], ["H", "2i", 0.2488, 0.0343, 0.3785], ["H", "2i", 0.2219, 0.7263, 0.0873], ["H", "2i", 0.2528, 0.9077, 0.9497], ["H", "2i", 0.2978, 0.9716, 0.6001], ["H", "2i", 0.2906, 0.7132, 0.5942], ["H", "2i", 0.3375, 0.3511, 0.2195], ["H", "2i", 0.3222, 0.1352, 0.8539], ["H", "2i", 0.36, 0.5202, 0.6806], ["H", "2i", 0.3598, 0.292, 0.6958], ["H", "2i", 0.3843, 0.8725, 0.2568], ["H", "2i", 0.4145, 0.0568, 0.1219], ["H", "2i", 0.4818, 0.2929, 1.0173], ["H", "2i", 0.4817, 0.5485, 0.1372], ["O", "2i", 0.2037, 0.4054, 0.8432], ["O", "2i", 0.3761, 0.2653, 0.4307], ["N", "2i", 0.0177, 0.1374, 0.4597]], "relaxed_in": "r²SCAN+rVV10", "starting_structure": "a measured one from the Crystallography Open Database"}, "values": {"sites": {"C1": {"Vzz_1e21_V_per_m2": -2.37, "asymmetry": 0.69}, "C2": {"Vzz_1e21_V_per_m2": 2.91, "asymmetry": 0.27}, "C3": {"Vzz_1e21_V_per_m2": 2.93, "asymmetry": 0.56}, "C4": {"Vzz_1e21_V_per_m2": -3.32, "asymmetry": 0.21}, "C5": {"Vzz_1e21_V_per_m2": 2.43, "asymmetry": 0.27}, "C6": {"Vzz_1e21_V_per_m2": 2.81, "asymmetry": 0.33}, "C7": {"Vzz_1e21_V_per_m2": 2.79, "asymmetry": 0.27}, "C8": {"Vzz_1e21_V_per_m2": 3.46, "asymmetry": 0.24}, "C9": {"Vzz_1e21_V_per_m2": 2.2, "asymmetry": 0.21}, "C10": {"Vzz_1e21_V_per_m2": 0.54, "asymmetry": 0.1}, "C11": {"Vzz_1e21_V_per_m2": -0.49, "asymmetry": 0.92}, "C12": {"Vzz_1e21_V_per_m2": 4.56, "asymmetry": 0.14}, "C13": {"Vzz_1e21_V_per_m2": -0.43, "asymmetry": 0.99}, "H1": {"Vzz_1e21_V_per_m2": 2.61, "asymmetry": 0.07, "isotope": "2H", "quadrupole_coupling_size_MHz": 0.18, "highest_NQR_line_MHz": 0.138}, "H2": {"Vzz_1e21_V_per_m2": 2.81, "asymmetry": 0.07, "isotope": "2H", "quadrupole_coupling_size_MHz": 0.194, "highest_NQR_line_MHz": 0.149}, "H3": {"Vzz_1e21_V_per_m2": 2.82, "asymmetry": 0.02, "isotope": "2H", "quadrupole_coupling_size_MHz": 0.195, "highest_NQR_line_MHz": 0.147}, "H4": {"Vzz_1e21_V_per_m2": 2.68, "asymmetry": 0.06, "isotope": "2H", "quadrupole_coupling_size_MHz": 0.185, "highest_NQR_line_MHz": 0.142}, "H5": {"Vzz_1e21_V_per_m2": 2.7, "asymmetry": 0.07, "isotope": "2H", "quadrupole_coupling_size_MHz": 0.187, "highest_NQR_line_MHz": 0.143}, "H6": {"Vzz_1e21_V_per_m2": 2.74, "asymmetry": 0.03, "isotope": "2H", "quadrupole_coupling_size_MHz": 0.19, "highest_NQR_line_MHz": 0.143}, "H7": {"Vzz_1e21_V_per_m2": 2.78, "asymmetry": 0.03, "isotope": "2H", "quadrupole_coupling_size_MHz": 0.192, "highest_NQR_line_MHz": 0.145}, "H8": {"Vzz_1e21_V_per_m2": 2.6, "asymmetry": 0.06, "isotope": "2H", "quadrupole_coupling_size_MHz": 0.18, "highest_NQR_line_MHz": 0.137}, "H9": {"Vzz_1e21_V_per_m2": 2.68, "asymmetry": 0.1, "isotope": "2H", "quadrupole_coupling_size_MHz": 0.185, "highest_NQR_line_MHz": 0.144}, "H10": {"Vzz_1e21_V_per_m2": 2.86, "asymmetry": 0.07, "isotope": "2H", "quadrupole_coupling_size_MHz": 0.198, "highest_NQR_line_MHz": 0.152}, "H11": {"Vzz_1e21_V_per_m2": 2.74, "asymmetry": 0.02, "isotope": "2H", "quadrupole_coupling_size_MHz": 0.19, "highest_NQR_line_MHz": 0.143}, "H12": {"Vzz_1e21_V_per_m2": 2.85, "asymmetry": 0.1, "isotope": "2H", "quadrupole_coupling_size_MHz": 0.197, "highest_NQR_line_MHz": 0.152}, "H13": {"Vzz_1e21_V_per_m2": 2.49, "asymmetry": 0.08, "isotope": "2H", "quadrupole_coupling_size_MHz": 0.172, "highest_NQR_line_MHz": 0.132}, "H14": {"Vzz_1e21_V_per_m2": 2.75, "asymmetry": 0.03, "isotope": "2H", "quadrupole_coupling_size_MHz": 0.19, "highest_NQR_line_MHz": 0.144}, "H15": {"Vzz_1e21_V_per_m2": 2.79, "asymmetry": 0.03, "isotope": "2H", "quadrupole_coupling_size_MHz": 0.193, "highest_NQR_line_MHz": 0.146}, "H16": {"Vzz_1e21_V_per_m2": 2.76, "asymmetry": 0.02, "isotope": "2H", "quadrupole_coupling_size_MHz": 0.19, "highest_NQR_line_MHz": 0.144}, "H17": {"Vzz_1e21_V_per_m2": 2.63, "asymmetry": 0.08, "isotope": "2H", "quadrupole_coupling_size_MHz": 0.182, "highest_NQR_line_MHz": 0.14}, "O1": {"Vzz_1e21_V_per_m2": 16.6, "asymmetry": 0.68, "isotope": "17O", "quadrupole_coupling_size_MHz": 10.3, "highest_NQR_line_MHz": 2.87}, "O2": {"Vzz_1e21_V_per_m2": -16.3, "asymmetry": 0.18, "isotope": "17O", "quadrupole_coupling_size_MHz": 10.1, "highest_NQR_line_MHz": 3.0}, "N": {"Vzz_1e21_V_per_m2": -9.91, "asymmetry": 0.08, "Vzz_axis": "at 76° to its shortest bond (to C)", "isotope": "14N", "quadrupole_coupling_size_MHz": 4.9, "highest_NQR_line_MHz": 3.77}}}, "ground_state": {"method": "r²SCAN+rVV10", "program": "dft", "energy_above_hull_meV_per_atom": 191, "magnetic_order": "none"}, "notes_on_the_results": {"notes": ["By Löwdin's projections, N's p orbital along the axis of Vzz holds 1.62 electrons, and the two across it 1.15 each on average. These counts move charge from anions to cations, so they compare only between sites with like neighbours, and to about 0.03 electron. In our tests such counts followed large changes of a gradient, but not always those of about 10%.", "Where the asymmetry is near 1, Vzz's sign and axis say little.", "The remaining notes are on the crystal's structure and ground state.", "Its volume ends 6% smaller than in the measured structure from which it began. The calculation leaves out thermal and zero-point expansion."]}, "run_times": {"this_property": ["r²SCAN+rVV10 single point with electric field gradients (66 atoms, 80 k-points): 23 s on 16 vCPUs (AMD EPYC).", "r²SCAN+rVV10 single point (66 atoms, 80 k-points): 33 s on 16 vCPUs (AMD EPYC).", "Together these used 15 vCPU-minutes."]}}